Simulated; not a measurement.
{"what": "The passage of one Li atom through monolayer 1H-MoTe₂ with no defect.", "series": ["Metals through monolayer 1H-MoTe₂ with no defect (the metal changes)", "Li through openings in monolayer 1H-MoTe₂ (the opening changes)", "Li through sheets with no defect (the sheet changes)"], "method": "Plane-wave PAW DFT in our DFT code, with a smooth cutoff about 450 eV, Gaussian smearing of 0.01 eV, a dipole correction and a search for lower electronic states at each minimum and top. Structures, and every value that names no other method, are from r²SCAN+rVV10 on Γ alone, at its own lattice constant. The values of HSE06+rVV10, rev-vdW-DF2, RPBE are single points at those structures, and not their own minima or saddles. HSE06's rVV10 has our DFT code's own fitted damping. RPBE has no dispersion. Each value under energies includes the change that r²SCAN+rVV10 gave on a Γ-centred 3×3 k-mesh. The periodic cell is neutral, with one guest, and the sheet free-standing, with no substrate, metal film or field. Energies are static, with no zero-point or thermal terms, and with collinear spin and no spin–orbit coupling.", "search": "The learned potential PET-MAD-S 1.6 proposed the structures: it dropped the atom on up to ten spots of each face (or of one, where they're alike) and put it at 16 random places in the sheet, all within 2.6 Å of the cell's middle, and relaxed 4 ways through, of which 2 had their minima relaxed in DFT. The minima and tops given here were then relaxed in r²SCAN+rVV10, with every atom free and the cell fixed, the tops by a climbing elastic band. The atom was also dropped on any of the usual sites that those lacked in r²SCAN+rVV10 itself. The path is the lowest over all those hops, which may be joined through copies by symmetry. Hops that looked far lower than the highest weren't climbed. No path was tried on which the atom stays behind in place of one of the sheet's, so a lower route may exist.", "lab_check": "The barriers are unchecked, as we found no measured one for a metal's passage through a known opening. Against related measurements, mostly on supported sheets or bulk crystals, r²SCAN+rVV10 missed two of our marks. Taking a top under the free atom's energy plus 0.3 eV as passable, it gave 4 of 5 reported outcomes (3 of them inferred with DFT's help), but not the only one that was blocked, Au at bilayer silica. For K on graphene it gave a binding 46% (0.46 eV) stronger, and a height just over 7% lower, than those on graphite, against marks of 25% and 7%. It met our marks on 6 bond lengths in graphene's holes (1.2% off on average; 4 are EXAFS fits of N-doped carbon powders) and on adatoms' sites and magnetism (5 of 6 right, but not Co's site).", "known_errors": "The search can miss a lower path or minimum. A second one, with other random starts and twice the effort, moved 5 of 58 random cases' barriers by over 0.1 eV: one down by 0.4 eV (53%), and four up by 8 to 14%. Another learned potential led DFT to a barrier over 0.1 eV lower in 2 of 27 (by 4 to 5%), and to such a deeper minimum in 1 of 28 (by 7% of its binding). Cells about twice as large moved 10 barriers by 0.05 eV on average (1.5% of their mean, but 45% of the smallest), and their binding energies by up to 7%, though the cases that depend most on the k-mesh weren't among them. In 4 cases VASP, on the same structures, differed by up to 0.02 eV in the barrier (at most 8%) and up to 0.13 eV in the binding energy (29% of that one).", "definitions": "A minimum counts if the guest has pulled none of the sheet's atoms from its place, or else only where no other was found. A landing is the lowest such one that an atom dropped from that side relaxed into, which can lie within the sheet, or at which the proposed paths stopped at over 2.3 Å from the middle on that side, if the way from there has the same top. A barrier is the path's top over that landing, so it leaves out the energy to get away again afterwards. The binding energy is the free atom's and the empty sheet's, less that of the deepest minimum that counts, which needn't lie on the path. A height is over the sheet's middle plane, as that lies about the atom. The solid metal is bcc Li.", "empty_sheet": {"cell": "Mo21Te42", "unstrained_lattice_constant_A": 3.54, "faces_are_alike": true, "widest_straight_channel_radius_to_the_nuclei_A": 2.04, "cell_moment_muB": {"r²SCAN+rVV10": 0.0, "HSE06+rVV10": 0.0, "rev-vdW-DF2": 0.0, "RPBE": 0.0}, "highest_filled_and_lowest_empty_level_from_the_upper_vacuum_eV": {"r²SCAN+rVV10": [-5.07, -3.9], "HSE06+rVV10": [-5.31, -3.77]}}, "free_atom_moment_muB": {"r²SCAN+rVV10": 1.0, "HSE06+rVV10": 1.0, "rev-vdW-DF2": 1.0, "RPBE": 1.0}, "energies": {"barrier_from_above_eV": {"r²SCAN+rVV10": 1.5, "HSE06+rVV10": 1.34, "rev-vdW-DF2": 1.48, "RPBE": 1.39}, "binding_energy_eV": {"r²SCAN+rVV10": 1.49, "HSE06+rVV10": 1.6, "rev-vdW-DF2": 1.33, "RPBE": 1.02}, "top_over_the_free_atom_eV": {"r²SCAN+rVV10": 0.01, "HSE06+rVV10": -0.26, "rev-vdW-DF2": 0.16, "RPBE": 0.37}, "deepest_minimum_over_the_solid_metal_eV": {"r²SCAN+rVV10": 0.13}, "top_over_the_solid_metal_eV": {"r²SCAN+rVV10": 1.63}}, "agreement": {"barrier_from_above": "The 4 functionals span 0.16 eV (11% of r²SCAN+rVV10's value), and agree on the sign.", "binding_energy": "The 4 functionals span 0.58 eV (39% of r²SCAN+rVV10's value), and agree on the sign.", "top_over_the_free_atom": "The 4 functionals span 0.63 eV, and differ in sign."}, "rates": {"about": "log₁₀ of the passages a second of an atom at the upper landing, by Arrhenius's law with an assumed, and not calculated, attempt frequency of 10¹³ per second. It leaves out getting away on the far side, and the atom's leaving by easier ways.", "at_100_C": {"r²SCAN+rVV10": -7.3, "HSE06+rVV10": -5.1, "rev-vdW-DF2": -7.0, "RPBE": -5.8, "spread_in_decades": 2.2}, "at_400_C": {"r²SCAN+rVV10": 1.8, "HSE06+rVV10": 3.0, "rev-vdW-DF2": 1.9, "RPBE": 2.6, "spread_in_decades": 1.2}}, "landing_from_above": {"height_A": 3.43, "nearest_neighbours_A": {"Te": [2.68, 2.68, 2.69]}, "guest_hirshfeld_moment_muB": 0.0, "guest_bader_charge_e": 0.9, "largest_move_of_a_sheet_atom_A": 0.06, "cell_moment_muB": {"r²SCAN+rVV10": 1.0, "HSE06+rVV10": 1.0, "rev-vdW-DF2": 1.0, "RPBE": 1.0}, "about_the_moments": "On the finer k-mesh r²SCAN+rVV10 gives the cell 0.78 μB, so these moments, and the splitting of any levels, come partly from the coarser one.", "highest_filled_and_lowest_empty_level_from_the_upper_vacuum_eV": {"r²SCAN+rVV10": [-3.64, -3.49], "HSE06+rVV10": [-3.91, -3.41]}}, "top_of_the_path": {"height_A": 1.15, "nearest_neighbours_A": {"Te": [2.33, 2.37, 2.37], "Mo": [2.52, 2.54, 2.54]}, "guest_hirshfeld_moment_muB": 0.02, "guest_bader_charge_e": 0.8, "largest_move_of_a_sheet_atom_A": 0.26, "cell_moment_muB": {"r²SCAN+rVV10": 1.0, "HSE06+rVV10": 1.0, "rev-vdW-DF2": 1.0, "RPBE": 1.0}, "highest_filled_and_lowest_empty_level_from_the_upper_vacuum_eV": {"r²SCAN+rVV10": [-4.67, -3.97], "HSE06+rVV10": [-5.08, -3.83]}, "energy_of_bending_the_sheet_alone_eV": 1.17}, "path": {"about": "From above to below, in r²SCAN+rVV10, without the finer mesh. Energies count from the landing from above, and the images' include the smearing's entropy.", "steps": [{"minimum_eV": 0.0, "height_A": 3.43, "nearest_neighbours_A": {"Te": [2.68, 2.68, 2.69]}}, {"hop": "not climbed, as it looked far lower than the highest"}, {"minimum_eV": 0.16, "height_A": 3.62, "nearest_neighbours_A": {"Te": [2.76, 2.77, 2.77]}}, {"hop": "climbed", "top_eV": 1.55, "images_height_A": [3.62, 2.77, 2.03, 1.15, 0.71, 0.21, -0.0], "images_eV": [0.16, 0.62, 1.24, 1.55, 1.43, 1.11, 1.04], "images_cell_moment_muB": [1.0, 1.0, 1.0, 1.0, 1.0, 3.0, 3.0]}, {"minimum_eV": 1.04, "height_A": -0.0, "nearest_neighbours_A": {"Mo": [2.41, 2.41, 2.41], "Te": [2.67, 2.67, 2.67, 2.67, 2.67, 2.67]}}, {"hop": "a copy of another by symmetry", "top_eV": 1.55, "images_height_A": [0.0, -0.21, -0.71, -1.15, -2.03, -2.77, -3.62], "images_eV": [1.04, 1.11, 1.43, 1.55, 1.24, 0.62, 0.16], "images_cell_moment_muB": [3.0, 3.0, 1.0, 1.0, 1.0, 1.0, 1.0]}, {"minimum_eV": 0.16, "height_A": -3.62, "nearest_neighbours_A": {"Te": [2.76, 2.77, 2.77]}}, {"hop": "not climbed, as it looked far lower than the highest"}, {"minimum_eV": 0.0, "height_A": -3.43, "nearest_neighbours_A": {"Te": [2.68, 2.68, 2.69]}}], "higher_paths_tops_eV": [2.18]}, "structures": {"about": "Cartesian positions in Å, from r²SCAN+rVV10, of the guest and of 24 of the sheet's atoms about its way.", "cell": [[15.928, 3.065, 0.0], [-10.619, 12.261, 0.0], [0.0, 0.0, 18.0]], "empty": ["Mo 0.00 2.04 0.00", "Te 1.77 1.02 1.80", "Te 1.77 1.02 -1.80", "Mo -1.77 5.11 0.00", "Te 0.00 4.09 1.80", "Te 0.00 4.09 -1.80", "Mo 3.54 2.04 0.00", "Mo -5.31 -1.02 0.00", "Te -3.54 -2.04 1.80", "Te -3.54 -2.04 -1.80", "Te -5.31 1.02 1.80", "Te -5.31 1.02 -1.80", "Mo 0.00 -4.09 0.00", "Mo -1.77 -1.02 0.00", "Te 0.00 -2.04 1.80", "Te 0.00 -2.04 -1.80", "Mo -3.54 2.04 0.00", "Te -1.77 1.02 1.80", "Te -1.77 1.02 -1.80", "Te -3.54 4.09 1.80", "Te -3.54 4.09 -1.80", "Mo 1.77 -1.02 0.00", "Te 3.54 -2.04 1.80", "Te 3.54 -2.04 -1.80"], "landing_from_above": ["Li -1.77 -1.02 3.45", "Mo 0.04 2.06 0.01", "Te 1.79 1.03 1.81", "Te 1.78 1.02 -1.80", "Mo -1.78 5.10 0.00", "Te 0.01 4.11 1.79", "Te 0.00 4.09 -1.79", "Mo 3.54 2.04 0.00", "Mo -5.34 -0.99 0.01", "Te -3.59 -2.07 1.77", "Te -3.54 -2.04 -1.76", "Te -5.33 1.03 1.81", "Te -5.32 1.03 -1.80", "Mo -0.01 -4.13 0.01", "Mo -1.77 -1.02 0.03", "Te 0.05 -2.07 1.78", "Te 0.00 -2.05 -1.76", "Mo -3.58 2.06 0.01", "Te -1.77 1.08 1.77", "Te -1.77 1.02 -1.76", "Te -3.55 4.11 1.79", "Te -3.55 4.09 -1.80", "Mo 1.80 -1.00 0.01", "Te 3.56 -2.04 1.79", "Te 3.54 -2.04 -1.80"], "top_of_the_path": ["Li -0.02 0.01 1.26", "Mo 0.05 2.27 0.11", "Te 1.97 1.13 1.89", "Te 1.75 1.02 -1.66", "Mo -1.76 5.10 0.00", "Te 0.00 4.23 1.91", "Te 0.00 4.12 -1.83", "Mo 3.62 2.09 0.00", "Mo -5.29 -1.04 0.00", "Te -3.66 -2.12 1.91", "Te -3.56 -2.07 -1.83", "Te -5.37 1.02 1.78", "Te -5.30 1.00 -1.83", "Mo 0.00 -4.18 0.00", "Mo -1.94 -1.19 0.11", "Te 0.02 -2.27 1.89", "Te 0.00 -2.03 -1.66", "Mo -3.63 2.09 0.00", "Te -1.96 1.13 1.87", "Te -1.71 0.98 -1.60", "Te -3.57 4.13 1.79", "Te -3.52 4.08 -1.82", "Mo 1.93 -1.10 0.09", "Te 3.64 -2.10 1.88", "Te 3.55 -2.04 -1.82"]}, "run_times": ["relaxation with r²SCAN+rVV10 in our DFT code (3 atoms): 9 s on 8 vCPUs (AMD EPYC).", "starting structures, relaxed by the learned potential PET-MAD-S 1.6 (63 atoms): 33 s on 4 vCPUs (AMD EPYC).", "r²SCAN+rVV10 relaxations in our DFT code, with searches for lower electronic states, 10 runs (63 to 64 atoms): 117 to 598 s each on 16 vCPUs (AMD EPYC).", "a search for resting places and paths, by the learned potential PET-MAD-S 1.6 (64 atoms): 838 s on 8 vCPUs (AMD EPYC).", "r²SCAN+rVV10 climbing elastic band in our DFT code, with a search for lower electronic states at its top, 5 runs (64 atoms): 858 to 1,636 s each on 16 vCPUs (AMD EPYC, Intel Xeon).", "single points in our DFT code, with searches for lower electronic states, by r²SCAN+rVV10, rev-vdW-DF2, RPBE, 4 runs (1 to 64 atoms): 48 to 866 s each on 16 vCPUs (AMD EPYC).", "HSE06+rVV10 single point in our DFT code, started from r²SCAN+rVV10's, with searches for lower electronic states, 4 runs (1 to 64 atoms): 12 to 54 s each on one H200.", "single points in our DFT code, with searches for lower electronic states, by r²SCAN+rVV10 (63 atoms): 359 s on 16 vCPUs (AMD EPYC).", "r²SCAN+rVV10 relaxation of the solid metal in our DFT code (1 atoms): 15 s on 8 vCPUs (AMD EPYC)."]}